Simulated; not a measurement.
{"formula": "Ba8Bi4O17", "space_group": "Cm", "property": "point defect", "of": {"defect": "Bi vacancy", "site": ["Bi", "2a", 0.8414, 0, 0.3322]}, "method": {"name": "r²SCAN supercell at one k-point, searched from several starting structures in PBEsol, corrected for its size, and set against HSE06's band edges", "program": "VASP 6.6.1, with our DFT code for the band edges and the permittivity, and pydefect 0.10.1 for the correction", "known_error": "This sort of defect wasn't checked systematically, but donors' levels deeper than 0.1 eV were 0.4 eV from measured ones on average, and anion vacancies' 0.6 eV; formation energies were 0.5 eV off for Schottky and Frenkel pairs, nearly all in halides, and a like calculation of neutral oxygen vacancies was 0.8 eV off."}, "notes": ["The band edges are HSE06's, by our DFT code, 1.9 eV apart. Aligned by the mean electrostatic potential, HSE06's valence-band top lies 0.35 eV below r²SCAN's, and its conduction-band bottom 0.27 eV above r²SCAN's, whose gap is 1.29 eV with the supercell's settings. These values leave out spin–orbit coupling, which narrows the ground state's gap by 0.02 eV. Unless it is said below, a deep level stays put while those edges move, so its depth changes by that edge's shift.", "Each charge's spin was chosen at a k-point that splits degenerate levels, and in PBEsol unless another came close there, so a higher one may be the true one. Only the nearest neighbours are listed, so longer bonds may be left out.", "The remaining notes are on the crystal's structure and ground state.", "The gap in r²SCAN is typically 20 to 30% too narrow, by our tests."], "caution": "Some of these results are doubtful; see the notes after them.", "structure": {"cell": {"a": 19.806, "b": 8.801, "c": 6.284, "beta": 107.24}, "sites": [["Ba", "2a", 0, 0, 0], ["Ba", "2a", 0.3643, 0, 0.3025], ["Ba", "4b", 0.0204, 0.2381, 0.5123], ["Ba", "4b", 0.1906, 0.2364, 0.1719], ["Ba", "4b", 0.3287, 0.2563, 0.7841], ["Bi", "2a", 0.1789, 0, 0.654], ["Bi", "2a", 0.514, 0, 0.0137], ["Bi", "2a", 0.6747, 0, 0.6546], ["Bi", "2a", 0.8414, 0, 0.3322], ["O", "2a", 0.1116, 0, 0.3262], ["O", "2a", 0.0905, 0, 0.7783], ["O", "2a", 0.2663, 0, 0.5264], ["O", "2a", 0.25, 0, 0.9778], ["O", "2a", 0.459, 0, 0.6762], ["O", "2a", 0.5703, 0, 0.3655], ["O", "2a", 0.6081, 0, 0.94], ["O", "2a", 0.7398, 0, 0.4316], ["O", "2a", 0.7791, 0, 0.984], ["O", "2a", 0.8899, 0, 0.6787], ["O", "2a", 0.9431, 0, 0.3054], ["O", "4b", 0.1758, 0.2428, 0.6555], ["O", "4b", 0.331, 0.2674, 0.3358], ["O", "4b", 0.4658, 0.1976, 0.0674]], "relaxed_in": "r²SCAN", "starting_structure": "a calculated one from the Materials Project"}, "values": {"stable_charges": null, "transition_levels": null, "formation_energy_with_fermi_level_at_valence_band_top_eV": null, "formation_energy_with_fermi_level_in_mid_gap_eV": null}, "ground_state": {"method": "r²SCAN", "program": "our DFT code", "energy_above_hull_meV_per_atom": 10, "magnetic_order": "none"}, "notes_on_the_results": {"notes": ["By its imaginary polar vibration the perfect crystal would distort at 0 K, and these numbers are for the undistorted form.", "Charges from +3 to −3 were calculated, in a supercell of 58 atoms whose images lie 10.8 Å apart. There, at one mean-value k-point, away from Γ, VASP relaxed 26 defect structures with PBEsol, and then, with r²SCAN, the best at each charge that the defect held. A relaxation stops, often at its first step in the second functional, once it is predicted to gain under 4 meV more in the first or 8 meV in the second, and that gain is counted. One that runs out of steps may have up to 50 meV left. The size correction (after Kumagai and Oba) uses a static permittivity taken as 25 to 37 by axis. In our DFT code's perturbation theory with r²SCAN a polar vibration is imaginary, at 63i cm⁻¹, so the crystal has no static permittivity of its own, and that vibration is taken as real and very soft. Of two sites it is on the one that is lowest at a charge of +1, by 1.32 eV in PBEsol. Its other charges were started only there, and on another site its levels may differ. Of the four sites that Bi has, only three were calculated.", "The defect's levels aren't settled, since at a charge of −3 a run didn't finish or didn't settle, and at a charge of +3, +2 and +1 the whole cell rearranged. Started from the same rearrangement, the perfect supercell falls by 0.13 eV in PBEsol, so at the search's rough settings the crystal itself isn't stable.", "The study goes on without counting those runs of the defect, so none of the numbers below is settled. Started from the distortion around one of the defect's states, the perfect supercell falls by 0.11 eV in PBEsol, and each state's energy may hold a gain of that kind. As the Fermi level rises through the gap, the defect's charge goes from +2 to 0, then −2, then −3. (+2/0) lies 0.56 eV above the valence-band top and 1.34 eV below the conduction-band bottom. It takes more than one electron at once (negative U), and there the charge +1 lies 0.55 eV higher. (0/−2) lies 0.85 eV above the valence-band top and 1.06 eV below the conduction-band bottom. It takes more than one electron at once, but there the charge −1 lies 0.02 eV higher, so near that a negative U isn't shown. (−2/−3) lies 1.04 eV above the valence-band top and 0.87 eV below the conduction-band bottom. But one of the defect's orbitals is on the border between those that move with their band edge and those that don't, which leaves its level (−2/−3) unsettled.", "At a charge of 0, with one unpaired electron and 79% of the atoms' spin on two O, one O atom nearby moves 1.3 Å, and then has 1 O at 1.40 Å. At a charge of +2, with three unpaired electrons and 87% of the atoms' spin on four O, one O atom nearby moves 1.4 Å, and then has 1 O at 1.35 Å. At a charge of −2, with one unpaired electron and 45% of the atoms' spin on two O and one Bi, one O atom nearby moves 1.3 Å, and then has 1 O at 1.46 Å. At a charge of −3, one O atom nearby moves 1.3 Å, and then has 1 O at 1.46 Å.", "Formation energy, not settled: 4.46 eV with the Fermi level in mid-gap (3.55 eV at the valence-band top and 1.69 eV at the conduction-band bottom), with a chemical potential, counted from the element at 0 K, of −2.54 eV for Bi, in equilibrium with solid Ba₂BiO₄ (structure by analogy), solid Ba₄Bi₂O₉ (structure by analogy) and solid BaO from the Materials Project. By these energies the crystal can't form from O₂ at 1000 K and 1 bar (−1.10 eV for O), so, of the growths that its competing phases allow, the one that needs the least of that gas is taken, whether or not it is the best. Under the conditions that favour it least, it costs 0.01 eV more. These energies put the crystal 10 meV per atom above its competing phases of other formulas, which is within the functional's error, so it is taken as level with them, which narrows the chemical potentials' range or fixes them.", "At a charge of 0 the defect can capture an electron from the conduction-band bottom, which frees 1.04 eV. Its luminescence isn't settled, since its levels aren't, so these numbers are only for information. The atoms then move, by 6.0 amu^½ Å in mass-weighted distance, and give 0.67 eV to phonons, so the emission peaks at 0.37 eV. Of that relaxation, 0.22 eV is the correction for the cell's size, mostly for the ions' polarisation beyond it. The motion and its forces are only those within the cell. By the forces that set off that motion, the phonons' mean energy is 40 meV, and so the Huang–Rhys factor is 16. That makes the band 0.39 eV wide at half its height in the cold, and 0.48 eV at 300 K. The two states' parabolas cross 0.05 eV up, which is the classical barrier to capture without light. Any error in HSE06's gap passes into these energies. This capture is at the level (0/−1), 0.87 eV above the valence-band top and 1.04 eV below the conduction-band bottom. That isn't among the levels above, since the state at a charge of −1 misses being stable by 0.02 eV where it comes nearest. In that state, one O atom nearby moves 1.3 Å, and then has 1 O at 1.46 Å.", "At a charge of +3, +2, +1 and −3 at least one starting structure didn't settle, or rearranged the whole cell, and is left out. It didn't settle on every site, so a lower one may have been missed. The spin isn't settled, since with one unpaired electron the charge of +2 lies only about 0.04 eV higher than with three. Not every starting structure settled in the search for a distortion that traps a hole at a charge of −1, so a lower state at a charge of 0 may have been missed.", "These further numbers aren't settled. States at a charge of +3, +2 and +1 aren't counted, since the whole cell rearranged. If they are counted, then by r²SCAN's own states, at +3, +2, +1, 0, −1, −2 and −3, (+2/−2) lies 0.93 eV above the valence-band top, the uncounted state at a charge of +3 misses being stable by 0.11 eV and the uncounted state at a charge of +1 misses being stable by 0.49 eV. A carrier in a wide orbital is counted from its band edge there, and moves with it from r²SCAN to HSE06. The energy of so spread a hole depends on the cell. At its one k-point, the perfect crystal's highest filled level lies 0.17 eV below the valence-band top. A rearranged cell's energy may include the 0.13 eV that the perfect supercell gains too. At a charge of 0 the search for a trapped hole found one that is bound by 0.55 eV, but its level reached the gap's other edge, where this method can't follow it. The distortion that traps the hole costs 0.56 eV, so that its light would peak at 0.80 eV.", "The remaining notes are on the crystal's structure and ground state.", "The crystal's relaxation moved far from the starting structure."]}, "run_times": {"this_property": ["Our DFT code, r²SCAN single point (29 atoms, 24 k-points): 20 s on 4 vCPUs (Intel Xeon 6975P-C).", "Our DFT code, HSE06 single point with band energies (29 atoms, 32 k-points, bands at 1 k-point): 2.7 min on 32 vCPUs (AMD EPYC).", "Our DFT code, r²SCAN single point with band energies (29 atoms, 48 k-points, bands at 4 k-points): 3.4 min on 4 vCPUs (AMD EPYC 7R43).", "Our DFT code, r²SCAN DFPT Γ-point phonons, permittivity and Born charges with their ground state (29 atoms, 48 k-points, further k-points of its own for the field's response): 3.5 min on 16 vCPUs (AMD EPYC 9R45).", "pydefect, finite-size charge corrections, 41 runs: 2 to 3 s each on 4 vCPUs, summing to 98 s.", "Its runs, timed or not, include those on the perfect crystal, and any on an element, but not those behind its hull of competing phases."]}}